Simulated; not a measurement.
{"step": "CH3CHCH2* → CH3CHCH* + H*", "face": "tetragonal MoSi₂(110)", "about": "Part of a network of reactions for the thermal atomic layer deposition of MoSi2 on itself. The slab was cut from the crystal at rev-vdW-DF2's lattice (a = 3.215, c = 7.867 Å), and is 6.8 Å thick, with its lowest 50% of atoms held and Mo and Si outermost. In rev-vdW-DF2 its surface energy is 8% above that of the lowest face that was tried, (112), at chemical potentials midway between those of the film's equilibria with its two neighbouring solids. In rev-vdW-DF2's tests of this slab with Cl, CO and an adatom, a finer k-mesh than the energies' moved an energy of adsorption by up to 0.005 eV (0.2%), a wider cell (where the site was the same) by 0.007 eV (0.3%), and more held layers by 0.04 eV (2.1%), where the percentages are of those energies' mean size. The film is taken to be this form of the crystal, though it may grow in another, or be amorphous.", "method": "Plane-wave PAW DFT in our DFT code. rev-vdW-DF2 made the structures and vibrations, from starts that learned potentials proposed, and r²SCAN+rVV10, optB88-vdW and RPBE are single points on those structures. optB88-vdW is close kin to rev-vdW-DF2, so their agreement shows little, and RPBE has no dispersion, so it binds large fragments too weakly. A star marks what is adsorbed. Each fragment is alone in its cell on a clean face, where a film that grows is crowded and rough. Energies are electronic, with no zero-point energy unless they say so. The slab is Mo28Si56, with its lowest 42 atoms held, in a cell of 1.25 nm² by 25 Å, with a dipole correction. Its k-mesh is 2×2 shifted for structures and 3×3 for energies, which are extrapolated from a Gaussian smearing of 0.2 eV. Each energy had a search for lower electronic states. rev-vdW-DF2's also tested for a magnet, and the other methods have spin only where it found one. Wavenumbers are with the slab held still, so by the reduced mass the stretch of a bond to one of its atoms is too low, by up to about half where that atom is much the lighter. Reactants and products are each at their lowest found, and apart, from runs that aren't among those timed here. Free molecules and solids were relaxed in rev-vdW-DF2 too, in cells and meshes of their own, and each method has one cutoff for them and the slab. Atoms count as bonded within 1.22 times the sum of their covalent radii plus 0.1 Å, and hollows of different stacking aren't told apart.", "search": "The learned potential PET-MAD began 18 scans and 40 guesses with the bonds half made, and refined the lowest, which it also tried at 24 other places. Another learned potential climbed from 32 copies of the lowest tops. DFT tried 2 of the lowest paths, and a lower one may exist. Moves between sites and conformers are taken to be faster than the step. One calculator jumped between all these structures, which is the likely cause of any warning on its trajectory's energy.", "known_errors": ["Against 15 barriers of small molecules on Ru, Rh, Ir and NiAl, derived from measurements (three are those of functionals that match molecular beams, one of them RPBE), the mean absolute error was 0.41 eV (46% of the mean size) in rev-vdW-DF2, 0.50 (55%) in r²SCAN+rVV10, 0.35 (39%) in optB88-vdW and 0.16 (18%) in RPBE. On average rev-vdW-DF2 put the 7 from the gas 0.56 eV (77%) too low, the 5 splittings on the surface 0.29 eV (31%) too low and the 3 recombinations 0.28 eV (22%) too high. In rev-vdW-DF2, 29 differences between them of over 0.2 eV (0.87 on average) were 58% off, and 86% had the right sign. So rev-vdW-DF2 missed our pass mark (0.2 eV and 25%, with differences under 50% off and 85% right in sign). RPBE met it. Trends between faces are barely tested. No measured case had a halogen, a precursor or a large ligand, or was on Mo or a silicide.", "A random 162 steps were searched again on PET-MAD alone, about three times as hard and from another seed. In rev-vdW-DF2 its top was over 0.1 eV lower (about 14% of a typical barrier) in 24, and that much higher in 11. Only 10 of the lower ones were converged saddles that lead to the products, and those were at most 0.5 eV lower.", "As a test of the program alone, VASP made r²SCAN+rVV10 single points on the same structures for 1099 steps of smaller fragments without spin. Its barriers differed from our DFT code's by a mean 0.004 eV (0.6% of their mean size), and by at most 0.03."], "outcome": "The top is a saddle that was converged on DFT's forces, with a negative curvature along its mode. DFT relaxations from its two sides gave the structures before and after it. Those could stop at 0.05 eV/Å, so either may be a shelf and no true minimum.", "top_above_the_reactants_eV": {"rev-vdW-DF2": 0.58, "r²SCAN+rVV10": 0.66, "optB88-vdW": 0.61, "RPBE": 0.63, "range": "0.08 eV, 13% of their mean size (0.08 eV without RPBE)"}, "top_above_the_free_molecule_eV": {"rev-vdW-DF2": -0.65, "r²SCAN+rVV10": -0.74, "optB88-vdW": -0.54, "RPBE": 0.48, "range": "1.22 eV, 202% of their mean size (0.20 eV without RPBE)", "signs": "differ, but only by RPBE's"}, "reaction_energy_eV": {"rev-vdW-DF2": 0.21, "r²SCAN+rVV10": 0.37, "optB88-vdW": 0.16, "RPBE": 0.1, "range": "0.27 eV, 129% of their mean size (0.21 eV without RPBE)", "signs": "agree"}, "rates": {"about": "By transition-state theory, at kT/h over the highest in free energy of the top and the two sides, with no tunnelling, diffusion or count of equivalent paths. Where two fragments meet, a constant is per site, and is to be multiplied by both coverages. The adsorbate's atoms vibrate harmonically on a rigid slab, with imaginary modes and those under 50 cm⁻¹ raised to that, which understates the entropy of what is loosely bound.", "°C": [200, 300, 400], "forward": {"rev-vdW-DF2_zero_point_change_to_the_top_eV": -0.14, "rev-vdW-DF2_prefactor_over_the_top_at_300_°C_per_s": "1.0e+13", "log10_rate_constant_per_s": {"rev-vdW-DF2": [8.2, 9.1, 9.8], "r²SCAN+rVV10": [7.4, 8.4, 9.2], "optB88-vdW": [8.0, 8.9, 9.6], "RPBE": [7.7, 8.7, 9.4], "range": [0.8, 0.7, 0.6], "range_without_RPBE": [0.8, 0.7, 0.6]}}, "backward": {"rev-vdW-DF2_zero_point_change_to_the_top_eV": -0.02, "rev-vdW-DF2_prefactor_over_the_top_at_300_°C_per_s": "1.3e+12", "log10_rate_constant_per_s": {"rev-vdW-DF2": [8.4, 9.1, 9.5], "r²SCAN+rVV10": [9.3, 9.8, 10.1], "optB88-vdW": [7.6, 8.4, 8.9], "RPBE": [6.7, 7.6, 8.3], "range": [2.6, 2.2, 1.8], "range_without_RPBE": [1.7, 1.4, 1.2]}}, "from_the_gas": {"about": "Of an ideal gas that is trapped at every collision, and then either leaves or takes this step, on 15 sites a nm².", "collisions_per_site_and_s_at_10_Pa": [12000.0, 11000.0, 10000.0], "log10_chance_per_collision": {"rev-vdW-DF2": [0.0, 0.0, -0.1], "r²SCAN+rVV10": [0.0, 0.0, 0.0], "optB88-vdW": [0.0, -0.1, -0.4], "RPBE": [-9.0, -8.3, -7.8], "range": [9.0, 8.3, 7.8], "range_without_RPBE": [0.0, 0.1, 0.4]}}}, "in_rev-vdW-DF2": {"apart": {"CH3CHCH2*": "C to 1 Mo and 1 Si (×2); H to 1 Mo (×2)", "CH3CHCH*": "C to 1 Mo and 1 Si; C to 1 Mo", "H*": "H to 1 Mo"}, "along_the_path": {"before": {"eV_against_the_top_on_the_structures_mesh": -0.58, "parting_C1–H2_Å": 1.15, "bonded": "C to 1 Mo and 1 Si (×2); H to 1 Mo (×2)"}, "top": {"eV_against_the_top_on_the_structures_mesh": 0.0, "parting_C1–H2_Å": 1.76, "bonded": "C to 1 Mo and 1 Si (×2); H to 1 Mo (×2)"}, "after": {"eV_against_the_top_on_the_structures_mesh": -0.21, "parting_C1–H2_Å": 2.65, "bonded": "C to 1 Mo and 1 Si (×2); H to 1 Mo (×2)"}}, "at_the_top": {"bonds_to_the_slab_Å": {"C1–Si(s)": [1.86], "C1–Mo(s)": [2.43], "H2–Mo(s)": [1.77], "C4–Si(s)": [1.95], "C4–Mo(s)": [2.68], "H5–Mo(s)": [2.11]}, "own_bonds_Å": {"C1–H3": 1.1, "C1–C4": 1.51, "C4–H5": 1.16, "C4–C6": 1.53, "C6–H7": 1.1, "C6–H8": 1.1, "C6–H9": 1.1}, "bader_charge_e": -1.62, "bader_charges_e": {"C1": -0.83, "H2": -0.19, "H3": 0.03, "C4": -0.57, "H5": -0.08, "C6": 0.03, "H7": 0.0, "H8": -0.0, "H9": 0.01}, "work_function_eV": {"clean": 4.45, "with_it": 4.24}, "d_band_centre_of_the_bonded_atoms_when_clean_eV": -0.11, "largest_move_of_a_slab_atom_Å": 0.2, "wavenumbers_cm-1": "786i 114 170 226 289 305 392 448 529 648 867 895 963 985 1018 1128 1141 1296 1346 1421 1434 1685 2269 2914 2974 2977 2987", "structure_Å": "C1 0.00 0.00 1.56; H2 -0.66 1.63 1.66; H3 0.63 0.18 2.45; C4 -1.29 -0.75 1.72; H5 -1.06 -1.89 1.86; C6 -2.20 -0.41 2.90; H7 -1.70 -0.64 3.86; H8 -3.15 -0.96 2.86; H9 -2.43 0.67 2.89; Si(s) 0.80 -0.69 0.03; Mo(s) -0.21 1.81 -0.04; Si(s) -2.06 -0.24 0.00; Mo(s) -1.11 -2.75 -0.06"}}, "notes": ["No barrier was sought between the gas and its adsorbed state."], "run_times": ["a search for a fragment's poses with the learned potential PET-MAD (93 atoms): 341 s on 16 vCPUs (AMD EPYC).", "a search for a step's saddles with the learned potential PET-MAD (93 atoms): 510 s on 16 vCPUs (AMD EPYC).", "rev-vdW-DF2 search for a saddle and its ends in our DFT code, with the learned potential PET-MAD choosing the steps (93 atoms): 532 s on 16 vCPUs (AMD EPYC).", "rev-vdW-DF2 relaxation of a slab in our DFT code (84 atoms): 23 s on 16 vCPUs (AMD EPYC).", "rev-vdW-DF2 single point on a slab in our DFT code, with a search for lower electronic states, 3 runs (84 to 93 atoms): 23 to 536 s each on 16 vCPUs (AMD EPYC, Intel Xeon).", "r²SCAN+rVV10 single point on a slab in our DFT code, with a search for lower electronic states, 2 runs (84 to 93 atoms): 89 to 396 s each on 16 vCPUs (AMD EPYC, Intel Xeon).", "optB88-vdW single point on a slab in our DFT code, with a search for lower electronic states, 2 runs (84 to 93 atoms): 34 to 53 s each on 16 vCPUs (AMD EPYC).", "RPBE single point on a slab in our DFT code, with a search for lower electronic states, 2 runs (84 to 93 atoms): 37 to 150 s each on 16 vCPUs (AMD EPYC, Intel Xeon).", "searches for saddles and their ends with a learned potential, and not DFT (93 atoms): 27 s on one shared H100.", "rev-vdW-DF2 force constants of an adsorbate by finite differences in our DFT code, 2 runs (93 atoms): 376 to 1,149 s each on 16 vCPUs (AMD EPYC, Intel Xeon)."]}